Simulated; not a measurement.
{"formula": "PdTe2O5", "space_group": "C2/c", "property": "surface energy and band edges", "of": {"face": "(1 1 0)", "termination": "Te (out of TeO2), with O at 0.13 Å, 2 O (out of TeO2) at 1.21 Å and Te at 1.51 Å beneath it as cut"}, "method": {"name": "r²SCAN+rVV10 on a slab, with HSE06 for the band edges that are marked so", "program": "dft", "known_error": "In our tests on ten faces, ionisation energies were on average 0.4 eV off in HSE06 and 0.8 in r²SCAN, and up to 1.1 and 1.7 too low (MgO), and seven faces' affinities 0.3 and 0.4 eV off on average, and up to 0.9 and 1.2; the surface energy is untested."}, "notes": ["Layers, chains or molecules can stay where the learned potential left them, with forces under the limit, so the outer atoms' moves are unsure.", "The cut isn't flat, but goes round some atoms.", "The cut breaks only long contacts, 8.4 Pd–O (2.90 Å) per nm², for the two new faces together.", "The slab is bare and stoichiometric. A learned potential (PET-OMat) chose its cut and starting positions, from which r²SCAN+rVV10 relaxed it, with its middle held. A reconstruction may have been missed.", "The values leave out spin–orbit coupling."], "caution": "The crystal's structure or ground state is in some doubt; see the notes after the results.", "values": {"surface_energy_J_per_m2": 0.47, "ionisation_energy_eV": 4.56, "electron_affinity_eV": 3.51, "ionisation_energy_hse06_eV": 5.48, "electron_affinity_hse06_eV": 2.9, "gap_at_face_eV": 1.05, "tensile_surface_stress_averaged_over_directions_N_per_m": 0.6, "outer_atoms_move_out_from_slab_middle_A": {"Te": -0.21}}, "structure": {"cell": {"a": 12.422, "b": 5.406, "c": 7.456, "beta": 111.59}, "sites": [["Pd", "4a", 0, 0, 0], ["Te", "8f", 0.1546, 0.4616, 0.3411], ["O", "4e", 0, 0.5896, 0.25], ["O", "8f", 0.1307, 0.2402, 0.1363], ["O", "8f", 0.1368, 0.2312, 0.5223]], "relaxed_in": "r²SCAN+rVV10", "starting_structure": "a calculated one from the Open Quantum Materials Database", "slab": {"atoms": 80, "thickness_A": 24.5, "surface_cell": {"a": 6.77, "b": 7.46, "gamma": 109.7}}}, "ground_state": {"method": "r²SCAN+rVV10", "program": "dft", "energy_above_hull_meV_per_atom": 72, "magnetic_order": "none"}, "notes_on_the_results": {"notes": ["The remaining notes are on the crystal's structure and ground state.", "In our tests on compounds of Rh, Ir, Pd, Pt or Au with oxygen or a halogen, so narrow a gap in r²SCAN+rVV10 was typically 45 to 65% narrower than HSE06's, which may itself be too wide."]}, "run_times": {"this_property": ["The learned potential PET-OMat, first guess at the structure, which DFT may not use (16 atoms): 7 s on 4 vCPUs (AMD EPYC).", "The learned potential PET-OMat, screening and relaxations of candidate slabs, 3 runs (at most 128 atoms): from 2.5 min (1 face) to 8.4 min (14 faces) on 16 vCPUs, summing to 14 min.", "r²SCAN+rVV10 relaxation in a fixed cell, 6 runs (cell with vacuum): from 13 s (32 atoms, 9 k-points, 6 steps) to 3.4 min (96 atoms, 8 k-points, 10 steps) on 16 vCPUs, summing to 7.5 min.", "r²SCAN+rVV10 single point, 10 runs: from 11 s (16 atoms, 140 k-points) to 1.8 min (96 atoms, 15 k-points, cell with vacuum) on 16 vCPUs, summing to 5.4 min.", "r²SCAN+rVV10 single point, 2 runs: 8 s (16 atoms, 60 k-points) and 12 s (32 atoms, 6 k-points, cell with vacuum) on 4 vCPUs (AMD EPYC).", "r²SCAN+rVV10 single point with band energies, 3 runs (cell with vacuum): from 34 s (48 atoms, 12 k-points, bands at 22 k-points) to 3.5 min (80 atoms, 20 k-points, bands at 20 k-points) on 16 vCPUs (Intel Xeon), summing to 6.5 min.", "r²SCAN+rVV10 single point with band energies, 2 runs (16 atoms, bands at 1 k-point): 6 s (36 k-points) and 7 s (60 k-points) on 4 vCPUs (AMD EPYC).", "HSE06 single point with band energies (16 atoms, 60 k-points, bands at 1 k-point): 29 s on 16 vCPUs (Intel Xeon).", "HSE06 single point, 3 runs (cell with vacuum): from 25 s (32 atoms, 6 k-points) to 1.9 min (64 atoms, 6 k-points) on 16 vCPUs (AMD EPYC), summing to 3.7 min.", "Together these used 10 vCPU-hours.", "These runs were for 3 cuts of its faces together."]}}